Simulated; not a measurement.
{"subject": "Diffusion of one Ru adatom on Ta(110) with Ag in a quarter of its top layer", "series": ["Adatoms on Ta(110) with Ag in a quarter of its top layer, in which the adatom changes", "Ru adatoms on Ta(110), with a solute in a quarter of its top layer, in which the solute changes"], "substrate": "The cell has Ag₄Ta₆₀ and one adatom, in 11.41 × 11.41 Å at 109°, and is 22.5 Å high. It was cut from the bcc crystal (a = 3.294 Å in r²SCAN+rVV10), with close-packed rows along x, and its lowest 32 atoms are held. The added element's arrangement is a chosen model, p(2×2), and wasn't compared with others, such as mixed, clustered or misfitted ones. The clean slab was relaxed in each semilocal method, also from one random shake, which found nothing lower by over 0.02 eV. No other reconstruction was tried, whatever the real face does.", "method": {"r²SCAN+rVV10": "Plane-wave PAW in the DFT code, with a cutoff of 450 eV (the middle of a smooth one), 3 × 3 k-points centred on Γ, Gaussian smearing of 0.15 eV extrapolated to zero, and a dipole correction. Spin is collinear, with a free moment. Each site and saddle is converged to 0.03 eV/Å on DFT's own forces, and each saddle's DFT curvature along its path is negative or nearly zero, unless a doubt says otherwise. Forces had an SCF tolerance of 1e-6 eV an atom, which is looser than the default. Each energy had the default, and the program's search for lower electronic states.", "PBEsol": "Converged in the same way at its own lattice constant (-0.4%), with a cutoff of 420 eV. Its points began at r²SCAN+rVV10's, and it had no search of its own for other sites or paths.", "RPBE": "Converged in the same way at its own lattice constant (+1.4%), with a cutoff of 420 eV. r²SCAN+rVV10's points didn't give its barriers, so it had a search of its own, from those paths.", "search": "The learned potential PET-MAD-S v1.6.0, corrected to this case's 29 r²SCAN+rVV10 points, proposed the structures. From 13 unlike places it found 2 sites and traced 4 paths between sites, and 2 exchanges with one surface atom, of which DFT followed the lowest if it came within about 0.6 eV of the hops. Every energy here is DFT's, but which sites a saddle joins, and the stability of each point in other directions, rest on that corrected potential.", "left_out": "The energies have no zero-point or thermal part, and no spin–orbit coupling. The cell is neutral, and the surface has no defects but those named."}, "known_errors": ["No measurement on a strained, capped, alloyed or partly covered metal was compared. Against 87 measured barriers on flat faces, mostly of metals, r²SCAN+rVV10's median error is 26% (0.08 eV), more often too high than too low, which misses our mark of 20%. Between cases that share an adatom or a substrate and differ by over 0.1 eV, it has the right order in 169 of 186 pairs, with a mean error of 47% of the mean difference. The measurements have errors too, and those of different laboratories sometimes differ severalfold. On the 67 that all three have, the median errors are 25% in r²SCAN+rVV10, 26% in PBEsol and 19% in RPBE.", "Against 26 measured adsorption energies of metal atoms, nearly all on metals, r²SCAN+rVV10's median error is 26% (0.53 eV; always guessing the measured median gives 15%), and it binds too strongly in 21. That misses our mark of 10%.", "A harder search from other starts, begun on another potential, was made for 24 random cases of this sort. It changed none of 31 barriers by over 0.03 eV, and 2 more had a value in only one of the searches. Rearranged structures are only met by chance, and it met one over 0.1 eV below the usual search's lowest in 1 of those cases. In one its lowest site was 1.6 eV (20%) higher.", "In 15 random cases on flat metals, two more layers with a finer k-mesh and more vacuum changed barriers by a mean of 0.01 eV (2% of their mean size) and at most 0.03 eV, and adsorption energies by a mean of 0.04 eV (1% or less of their mean size) and at most 0.14 eV. In 1 case the larger cell gave no barrier. In one more the two cells' lowest sites were unlike structures, 2.8 eV apart.", "In 11 random cases on flat metals, a wider cell changed barriers by a mean of 0.01 eV (3% of their mean size) and at most 0.07 eV, and adsorption energies by a mean of 0.04 eV (1% of their mean size) and at most 0.11 eV. In one more the two cells' lowest sites were unlike structures, 1.1 eV apart."], "meanings": "An adsorption energy is from the clean slab and the free atom, and is negative where the atom binds. A barrier for hopping is the highest saddle on the lowest route that was found from the adatom's lowest site to a copy of it, less that site's energy. A structure counts as rearranged, and not as a site, if an atom of the slab has left its place, or if the adatom lies over 2 Å below where it would touch the slab from above (by covalent radii). In an exchange the adatom takes a surface atom's place, and that atom becomes the adatom. Its barrier also counts from the lowest site.", "energies_eV": {"barrier for hopping, in the easiest direction": {"r²SCAN+rVV10": 1.517, "PBEsol": 1.492, "RPBE": 1.516}, "barrier for exchange with a surface atom": {"r²SCAN+rVV10": 1.569, "PBEsol": 1.659, "RPBE": 1.368}, "adsorption energy": {"r²SCAN+rVV10": -6.447, "PBEsol": -7.307, "RPBE": -6.028}, "energy after an exchange, from the adatom's lowest site": {"r²SCAN+rVV10": -1.685}}, "agreement_between_methods": ["The barrier for hopping spans 0.025 eV among these 3 methods, or 2% of their mean size.", "The adsorption energy spans 1.279 eV among these 3 methods, or 19% of their mean size.", "Of the easiest hop and exchange, the easiest hop is lower in r²SCAN+rVV10 and PBEsol, while exchange is lower in RPBE.", "They agree on the sign of each energy that more than one of them gives."], "rates_per_second": {"about": "At 25, 100, 250 and 400 °C, for crossing one copy of that saddle from the site that its barrier counts from, by transition-state theory with no tunnelling or recrossing. Every method takes r²SCAN+rVV10's prefactors, which treat the adatom alone, on a held slab, as a quantum harmonic oscillator. The prefactors haven't been checked against measurements, and an error of 0.1 eV in a barrier changes a rate 49-fold at 25 °C and 5.6-fold at 400 °C.", "hopping, in the easiest direction": {"prefactor": "2.8e12, 2.7e12, 2.7e12, 2.7e12 (from vibrations of 3.0, 3.8 and 6.9 THz at the site, and 4.2 and 6.7 THz across the saddle)", "r²SCAN+rVV10": "6.3e-14, 8.9e-9, 6.7e-3, 1.2e1", "PBEsol": "1.7e-13, 1.9e-8, 1.2e-2, 1.8e1", "RPBE": "6.5e-14, 9.2e-9, 6.8e-3, 1.2e1", "fastest_over_slowest": "2.6, 2.2, 1.7, 1.5"}, "exchange with a surface atom": {"prefactor": "2.8e12, 2.7e12, 2.7e12, 2.7e12 (assumed to be that for hopping in the easiest direction, so these rates may be tenfold off or more)", "r²SCAN+rVV10": "8.3e-15, 1.8e-9, 2.1e-3, 4.9e0", "PBEsol": "2.5e-16, 1.1e-10, 2.9e-4, 1.0e0", "RPBE": "2.1e-11, 9.2e-7, 1.8e-1, 1.6e2", "fastest_over_slowest": "8.3e4, 8.5e3, 6.4e2, 1.5e2"}}, "routes_in_r²SCAN+rVV10": {"barrier for hopping, in the easiest direction": "Routes of this height span the whole plane. On the corrected potential one of them has 2 moves, of 2.3 and 3.4 Å, and advances by (-5.7, 0.0) Å.", "barrier for exchange with a surface atom": "On the corrected potential the Ag atom that is pushed out ends 5.7 Å from where the adatom was."}, "sites_and_saddles_in_r²SCAN+rVV10": {"lowest site": {"place": "0.3 Å from a threefold site", "nearest_neighbours_A": "2 Ta at 2.42, 1 Ta at 2.50", "height_over_the_clean_slab's_outermost_atom_A": 1.62, "most_displaced_atom_of_the_slab": "Ta, by 0.16 Å", "adatom's_Bader_charge_e": -0.89, "adatom's_Hirshfeld_moment_muB": 0.0, "change_in_the_work_function_eV": -0.13, "atoms_around_the_adatom_A": "Ru 0.00 0.00 0.00; Ta -1.33 -1.07 -1.72; Ta 0.56 1.61 -1.72; Ta 1.59 -1.13 -1.57; Ag -2.27 1.61 -1.49; Ta -0.41 0.29 -3.97; Ag -0.42 -3.78 -1.61; Ag 3.43 1.66 -1.61"}, "saddle of the hop": {"energy_over_the_lowest_site_eV": 1.517, "place": "0.2 Å from a short bridge", "nearest_neighbours_A": "1 Ta at 2.26", "height_over_the_clean_slab's_outermost_atom_A": 1.72, "most_displaced_atom_of_the_slab": "Ta, by 0.35 Å", "adatom's_Bader_charge_e": -0.66, "adatom's_Hirshfeld_moment_muB": 0.0, "change_in_the_work_function_eV": -0.2, "adatom's_rough_share_of_the_motion_along_the_path": 0.89, "atoms_around_the_adatom_A": "Ru 0.00 0.00 0.00; Ta 0.61 -1.21 -1.80; Ag -0.65 1.68 -1.82; Ta -2.20 -0.96 -1.64; Ta 2.11 1.43 -1.66; Ta 3.46 -1.16 -1.72"}, "saddle of the exchange": {"energy_over_the_lowest_site_eV": 1.569, "nearest_neighbours_A": "2 Ta at 2.35, 1 Ta at 2.63", "height_over_the_clean_slab's_outermost_atom_A": 0.93, "most_displaced_atom_of_the_slab": "Ag, by 1.51 Å, with its neighbours 1 Ru at 2.69, 1 Ta at 2.73, 1 Ta at 2.75 Å", "adatom's_Bader_charge_e": -0.97, "adatom's_Hirshfeld_moment_muB": 0.0, "change_in_the_work_function_eV": 0.04, "adatom's_rough_share_of_the_motion_along_the_path": 0.59, "atoms_around_the_adatom_A": "Ru 0.00 0.00 0.00; Ta 0.97 1.87 -1.03; Ta -1.42 -1.57 -1.03; Ta -2.04 1.41 -0.88; Ag 2.18 -1.49 0.48; Ta -0.21 0.14 -3.04; Ta 2.65 0.13 -3.07; Ta 0.75 -2.57 -3.08; Ta 3.75 1.56 -0.87"}, "end of the exchange": {"energy_over_the_lowest_site_eV": -1.685, "nearest_neighbours_A": "2 Ta at 2.64, 2 Ta at 2.68, 2 Ta at 2.74, 1 Ta at 3.14, 1 Ta at 3.17", "height_over_the_clean_slab's_outermost_atom_A": -0.18, "most_displaced_atom_of_the_slab": "Ag, by 3.53 Å, with its neighbours 2 Ta at 2.79, 1 Ta at 2.86 Å", "place": "in the place of the atom that it pushed out", "adatom's_Bader_charge_e": -1.31, "adatom's_Hirshfeld_moment_muB": 0.0, "change_in_the_work_function_eV": -0.21, "atoms_around_the_adatom_A": "Ru 0.00 0.00 0.00; Ta -0.92 -1.34 -2.08; Ta 0.96 1.32 -2.08; Ta -0.88 2.53 0.14; Ta -2.68 -0.02 0.14; Ta 0.88 -2.59 0.16; Ta 2.73 0.04 0.16; Ta -1.90 1.34 -2.10; Ta 1.95 -1.38 -2.08; Ta 1.94 2.71 0.14; Ta -1.91 -2.73 0.14; Ag 2.30 -1.62 2.35"}, "other site 1": {"energy_over_the_lowest_site_eV": 0.298, "place": "0.2 Å from a long bridge (the lattice's own site)", "nearest_neighbours_A": "1 Ta at 2.35, 2 Ta at 2.56", "height_over_the_clean_slab's_outermost_atom_A": 1.39, "most_displaced_atom_of_the_slab": "Ta, by 0.42 Å", "adatom's_Bader_charge_e": -0.86, "adatom's_Hirshfeld_moment_muB": 0.0, "change_in_the_work_function_eV": -0.16, "atoms_around_the_adatom_A": "Ru 0.00 0.00 0.00; Ta -1.06 -1.50 -1.47; Ta -1.61 1.43 -1.38; Ta 1.88 -1.04 -1.38; Ag 1.28 1.81 -1.39; Ta 0.12 0.16 -3.58"}}, "in_the_other_searches": {"RPBE": {"lowest site": {"place": "0.2 Å from a threefold site", "nearest_neighbours_A": "2 Ta at 2.46, 1 Ta at 2.54", "size_of_the_adatom's_moment_muB": 0.0}, "saddle of the easiest hop": {"place": "0.2 Å from a short bridge", "nearest_neighbours_A": "1 Ta at 2.29", "size_of_the_adatom's_moment_muB": 0.0}}}, "clean_surface": {"work_function_eV": {"r²SCAN+rVV10": 4.55, "PBEsol": 4.51, "RPBE": 4.26}, "top_layer's_d_band_centre_from_the_Fermi_level_eV": {"r²SCAN+rVV10": {"Ag": -4.89, "Ta": 1.05}}}, "free_atom": {"moment_muB": {"r²SCAN+rVV10": 4.0, "PBEsol": 4.0, "RPBE": 4.0}}, "run_times": ["r²SCAN+rVV10 relaxation of a bulk metal in the DFT code (1 atoms): 12 s on 8 vCPUs (AMD EPYC).", "r²SCAN+rVV10 relaxation of a clean slab (64 atoms): 914 s on 16 vCPUs (AMD EPYC).", "search for sites and paths on the learned potential PET-MAD-S v1.6.0 (65 atoms): 363 s on 8 vCPUs (Intel Xeon).", "r²SCAN+rVV10 single points that steer the search in the DFT code, 7 runs (65 atoms): 510 to 1,648 s each on 16 vCPUs (AMD EPYC, AMD EPYC 9755, Intel Xeon).", "search for sites and paths on the learned potential PET-MAD-S v1.6.0, corrected to the DFT points so far, 6 runs (65 atoms): 249 to 397 s each on 8 vCPUs (AMD EPYC, Intel Xeon).", "r²SCAN+rVV10 points that settle a minimum, and its search for lower states, in the DFT code, 3 runs (65 atoms): 1,897 to 3,029 s each on 16 vCPUs (AMD EPYC, AMD EPYC 9755, Intel Xeon 6975P-C).", "r²SCAN+rVV10 points that settle a saddle, and its search for lower states, in the DFT code, 2 runs (65 atoms): 2,067 to 5,669 s each on 16 vCPUs (AMD EPYC, Intel Xeon Platinum 8488C).", "r²SCAN+rVV10 single point of a clean slab, with the search for lower states, in the DFT code (64 atoms): 2,824 s on 16 vCPUs (Intel Xeon).", "r²SCAN+rVV10 states of a free atom in the DFT code (1 atoms): 40 s on 8 vCPUs (AMD EPYC).", "r²SCAN+rVV10 single points for the adatom's vibrations in the DFT code, 2 runs (65 atoms): 502 to 510 s each on 16 vCPUs (AMD EPYC).", "PBEsol relaxation of a bulk metal in the DFT code (1 atoms): 8 s on 8 vCPUs (AMD EPYC).", "PBEsol relaxation of a clean slab, 2 runs (64 atoms): 102 to 977 s each on 16 vCPUs (Intel Xeon, Intel Xeon Platinum 8259CL).", "PBEsol single point of a clean slab, with the search for lower states, in the DFT code (64 atoms): 547 s on 16 vCPUs (Intel Xeon).", "PBEsol states of a free atom in the DFT code (1 atoms): 14 s on 8 vCPUs (AMD EPYC).", "PBEsol points that settle a minimum, and its search for lower states, in the DFT code (65 atoms): 602 s on 16 vCPUs (AMD EPYC).", "PBEsol points that settle a saddle, and its search for lower states, in the DFT code, 2 runs (65 atoms): 1,117 to 1,611 s each on 16 vCPUs (AMD EPYC, Intel Xeon 6975P-C).", "RPBE relaxation of a bulk metal in the DFT code (1 atoms): 9 s on 8 vCPUs (AMD EPYC).", "RPBE relaxation of a clean slab, 2 runs (64 atoms): 197 to 717 s each on 16 vCPUs (Intel Xeon).", "RPBE single point of a clean slab, with the search for lower states, in the DFT code (64 atoms): 1,213 s on 16 vCPUs (AMD EPYC 9755).", "RPBE states of a free atom in the DFT code (1 atoms): 16 s on 8 vCPUs (AMD EPYC).", "RPBE points that settle a minimum, and its search for lower states, in the DFT code, 3 runs (65 atoms): 650 to 1,499 s each on 16 vCPUs (AMD EPYC, AMD EPYC 9755).", "RPBE points that settle a saddle, and its search for lower states, in the DFT code, 2 runs (65 atoms): 872 to 1,865 s each on 16 vCPUs (AMD EPYC, Intel Xeon).", "RPBE single points that steer the search in the DFT code, 3 runs (65 atoms): 63 to 485 s each on 16 vCPUs (AMD EPYC, Intel Xeon 6975P-C)."]}